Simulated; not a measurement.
{"formula": "ZrSe2S", "space_group": "P2_1/m", "property": "one free layer's structure and bands, and the energy to peel it off the crystal", "method": {"name": "r²SCAN+rVV10, with HSE06 for the gap that is marked so", "program": "dft", "known_error": "In our tests its exfoliation energies lay within the wide scatter of measurements for three crystals and 35% under the one measurement for a fourth, the gaps of 11 monolayers were on average a fifth narrower than tunnelling spectra give on a substrate (which itself narrows them), and the ionisation energies of three dichalcogenides were within 0.15 eV of the usual values on a substrate, so that with the narrow gaps their affinities came out 0.4 to 0.6 eV too large, while wide-gap BN's ionisation energy was 1.5 eV too small. Those tests were all without HSE06."}, "notes": ["The layer's values leave out spin–orbit coupling.", "The shortest contact between the crystal's layers is Se–Se.", "The layer was relaxed with about 14 Å of vacuum between its images, keeping its symmetry, and wasn't tested for distortions or unstable vibrations. Its cell is converged to about 0.3% by its stress, with any steps made between relaxations in fixed cells.", "The space group and the ground state are the bulk crystal's, as are the sizes of the errors in the later notes, though their warnings about the method hold for the layer too."], "caution": "Some of these results are doubtful; see the notes after them.", "structure": {"free_layer": {"layer_group_in_its_standard_setting": "p2_1/m11", "cell": {"a": 3.728, "b": 5.341, "gamma": 90.0}, "columns": ["element", "x", "y", "height_Å"], "atoms": [["Zr", 0.75, 0.2523, -1.494], ["Zr", 0.25, 0.7477, 1.494], ["Se", 0.25, 0.0503, -3.22], ["Se", 0.75, 0.7523, -0.513], ["Se", 0.25, 0.2477, 0.513], ["Se", 0.75, 0.9497, 3.22], ["S", 0.25, 0.4632, -2.926], ["S", 0.75, 0.5368, 2.926]], "relaxed_in": "r²SCAN+rVV10"}, "bulk_crystal": {"cell": {"a": 5.341, "b": 3.728, "c": 9.595, "beta": 100.37}, "sites": [["Zr", "2e", 0.2014, 0.25, 0.342], ["Se", "2e", 0.0626, 0.25, 0.8388], ["Se", "2e", 0.7344, 0.25, 0.4454], ["S", "2e", 0.6404, 0.25, 0.8118]], "relaxed_in": "r²SCAN+rVV10", "starting_structure": "a calculated one from the Open Quantum Materials Database"}}, "values": {"exfoliation_energy_meV_per_Å2": 18.5, "exfoliation_energy_meV_per_atom": 46, "exfoliation_energy_from_a_better_stacking_meV_per_Å2": 20.4, "layer_band_gap_eV": 0.96, "layer_gap_is_direct": true, "layer_valence_top_at": "Γ", "layer_conduction_bottom_at": "Γ", "layer_band_gap_hse06_eV": 1.35, "layer_ionisation_energy_eV": 5.54, "layer_electron_affinity_eV": 4.58, "layer_magnetic_order": "none", "layer_thickness_between_outermost_nuclei_Å": 6.44, "layer_strain_when_freed_percent": 0.0, "layer_spacing_in_the_crystal_Å": 9.44, "shortest_contact_between_layers_Å": 3.77}, "ground_state": {"method": "r²SCAN+rVV10", "program": "dft", "energy_above_hull_meV_per_atom": 45, "magnetic_order": "none"}, "notes_on_the_results": {"notes": ["By an estimate from runs of rigid layers, the crystal would gain 1.9 meV/Å² by sliding its layers to another stacking.", "Where the edges lie is less sure than the gap, since other valleys may come close.", "In HSE06, by the DFT code, at the same positions and without spin–orbit coupling, the layer's gap is 1.35 eV, direct or nearly so. The crystal's gap in HSE06 is 1.26 eV.", "The remaining notes are on the crystal's structure and ground state.", "The crystal lies 45 meV per atom above another structure of this formula, one from OQMD in space group P2_1/m too but with its atoms arranged differently.", "At its size, the gap in r²SCAN+rVV10 is typically 20 to 40% too narrow, by our tests, and can be under half the real one."]}, "run_times": {"this_property": ["r²SCAN+rVV10 single point, 7 runs (8 atoms): from 12 s (54 k-points, cell with vacuum) to 18 s (216 k-points) on 4 vCPUs (AMD EPYC), summing to 1.8 min.", "r²SCAN+rVV10 single point (8 atoms, 216 k-points): 6 s on 16 vCPUs (AMD EPYC).", "r²SCAN+rVV10 relaxation in a fixed cell, 3 runs (8 atoms, 54 k-points, cell with vacuum): from 9 s (4 steps) to 13 s (5 steps) on 16 vCPUs (AMD EPYC), summing to 33 s.", "r²SCAN+rVV10 single point with band energies, 2 runs (8 atoms, 54 k-points, cell with vacuum): 9 s (bands at 99 k-points) and 9 s (bands at 30 k-points) on 16 vCPUs (AMD EPYC).", "r²SCAN+rVV10 single point with band energies (8 atoms, 54 k-points, bands at 15 k-points, cell with vacuum): 17 s on 4 vCPUs (AMD EPYC).", "HSE06 single point with band energies (8 atoms, 50 k-points, bands at 4 k-points): 27 s on 32 vCPUs (AMD EPYC).", "HSE06 single point with band energies (8 atoms, 80 k-points, bands at 1 k-point): 17 s on 16 vCPUs (AMD EPYC).", "Together these used 42 vCPU-minutes."]}}